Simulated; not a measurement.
{"formula": "KLiSiAs2", "space_group": "C2/m", "property": "electric field gradients and quadrupole couplings", "method": {"name": "r²SCAN", "program": "dft", "known_error": "In our tests on 74 crystals, 83 quadrupole couplings of various elements lay typically 10% from the measured ones, and within 25% four times in five, though small ones can be far off."}, "notes": ["The gradients are for atoms at rest. Vzz is the tensor's principal value of largest size. A coupling is the size of eQVzz/h, for the isotope's tabulated quadrupole moment Q (Stone, IAEA, INDC(NDS)-0833, 2021). A site's number counts its element's sites in the structure's order."], "caution": "Some of these results are doubtful; see the notes after them.", "structure": {"cell": {"a": 13.352, "b": 3.912, "c": 10.343, "beta": 120.34}, "sites": [["K", "4i", 0.1776, 0, 0.137], ["Li", "4i", 0.3469, 0, 0.575], ["Si", "4i", 0.0259, 0, 0.6659], ["As", "4i", 0.1509, 0, 0.5688], ["As", "4i", 0.4556, 0, 0.1816]], "relaxed_in": "r²SCAN", "starting_structure": "a calculated one from the Alexandria database"}, "values": {"sites": {"K": {"Vzz_1e21_V_per_m2": 1.07, "asymmetry": 0.88, "isotope": "39K", "quadrupole_coupling_size_MHz": 1.55, "highest_NQR_line_MHz": 0.872}, "Li": {"Vzz_1e21_V_per_m2": -0.086, "asymmetry": 0.21, "isotope": "7Li", "quadrupole_coupling_size_MHz": 0.083, "highest_NQR_line_MHz": 0.042}, "Si": {"Vzz_1e21_V_per_m2": -0.42, "asymmetry": 0.21}, "As1": {"Vzz_1e21_V_per_m2": -23.0, "asymmetry": 0.66, "Vzz_axis": "along b", "isotope": "75As", "quadrupole_coupling_size_MHz": 173, "highest_NQR_line_MHz": 92.4}, "As2": {"Vzz_1e21_V_per_m2": -19.6, "asymmetry": 0.83, "Vzz_axis": "at 89° to its shortest bond (to Si)", "isotope": "75As", "quadrupole_coupling_size_MHz": 147, "highest_NQR_line_MHz": 81.7}}}, "ground_state": {"method": "r²SCAN", "program": "dft", "energy_above_hull_meV_per_atom": 24, "magnetic_order": "none"}, "notes_on_the_results": {"notes": ["By Löwdin's projections, As1's p orbital along the axis of Vzz holds 1.70 electrons, and the two across it 1.24 each on average; As2's p orbital along the axis of Vzz holds 1.67 electrons, and the two across it 1.20 each on average. These counts move charge from anions to cations, so they compare only between sites with like neighbours, and to about 0.03 electron. In our tests such counts followed large changes of a gradient, but not always those of about 10%.", "Where the asymmetry is near 1, Vzz's sign and axis say little.", "The remaining notes are on the crystal's structure and ground state.", "In r²SCAN, a gap as narrow as this crystal's is often half the real one, or less."]}, "run_times": {"this_property": ["r²SCAN single point with electric field gradients (10 atoms, 180 k-points): 31 s on 4 vCPUs (Intel Xeon).", "r²SCAN single point (10 atoms, 180 k-points): 38 s on 4 vCPUs (Intel Xeon).", "Together these used 4.6 vCPU-minutes."]}}